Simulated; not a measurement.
{"formula": "LaYZn2As2O2", "space_group": "P4mm", "property": "point defect", "of": {"defect": "interstitial H"}, "method": {"name": "HSE06 supercell at one k-point, with the atoms held where r²SCAN left them after a search in PBEsol, and corrected for its size", "program": "VASP 6.6.1, with our DFT code for the band gap and the permittivities, and pydefect 0.10.1 for the correction", "known_error": "Hydrogen's levels were 0.09 eV from measured ones on average in eight semiconductors."}, "notes": ["Charges from +1 to −1 were calculated, in a supercell of 64 atoms whose images lie 11.4 Å apart. There, at one mean-value k-point, away from Γ, VASP relaxed eleven defect structures with PBEsol, and then, with r²SCAN, the best at each charge that the defect held. A relaxation stops, often at its first step in the second functional, once it is predicted to gain under 4 meV more in the first or 8 meV in the second, and that gain is counted. One that runs out of steps may have up to 50 meV left. The size correction (after Kumagai and Oba) uses a static permittivity of 19 to 28 by axis.", "Only its likeliest places were calculated, so a lower one may have been missed. Only the nearest neighbours are listed, so longer bonds may be left out.", "The remaining notes are on the crystal's structure and ground state.", "The gap in r²SCAN is typically 20 to 30% too narrow, by our tests."], "structure": {"cell": {"a": 4.014, "c": 9.005}, "sites": [["La", "1a", 0, 0, 0], ["Y", "1b", 0.5, 0.5, 0.2555], ["Zn", "2c", 0.5, 0, 0.6294], ["As", "1a", 0, 0, 0.456], ["As", "1b", 0.5, 0.5, 0.8042], ["O", "2c", 0.5, 0, 0.1415]], "relaxed_in": "r²SCAN", "starting_structure": "a calculated one from the Open Quantum Materials Database"}, "values": {"host_band_gap_eV": 1.57, "stable_charges": [1, -1], "transition_levels": [{"charges": "+1/-1", "above_valence_band_eV": 0.74, "below_conduction_band_eV": 0.83}]}, "ground_state": {"method": "r²SCAN", "program": "our DFT code", "energy_above_hull_meV_per_atom": 10, "magnetic_order": "none"}, "notes_on_the_results": {"notes": ["VASP then ran HSE06 on two of the defect's structures and on the perfect cell, with the atoms held. Those are the states that were stable in r²SCAN or might become so, and the hybrid hasn't tested any other charge. The valence-band top is the perfect cell's highest level, moved by r²SCAN's step from its k-point to the true top, and the gap of 1.6 eV is HSE06's by our DFT code.", "As the Fermi level rises through the gap, the defect's charge goes from +1 to −1. (+1/−1) lies 0.74 eV above the valence-band top and 0.83 eV below the conduction-band bottom. It takes more than one electron at once (negative U), and there the charge 0 lies 0.73 eV higher by a hydrogen-like estimate.", "Counting from the valence-band top, the study from r²SCAN's energies, in the same gap, has (+1/−1) at 0.70 eV.", "At a charge of +1, it has 1 O at 1.02 Å. At a charge of −1, it has 1 Y at 2.02 Å and 4 Zn at 2.21 to 2.32 Å."]}, "run_times": {"this_property": ["Our DFT code, r²SCAN single point (8 atoms, 64 k-points): 22 s on 4 vCPUs (Intel Xeon).", "Our DFT code, HSE06 single point with band energies (8 atoms, 147 k-points, bands at 1 k-point): 1.8 min on 16 vCPUs (Intel Xeon).", "Our DFT code, r²SCAN single point with band energies (8 atoms, 128 k-points, bands at 4 k-points): 14 s on 4 vCPUs (Intel Xeon).", "Our DFT code, r²SCAN DFPT Γ-point phonons, permittivity and Born charges with their ground state (8 atoms, 144 k-points, 486-point k-mesh for the density and further k-points of its own for the field's response): 90 s on 16 vCPUs (Intel Xeon).", "pydefect, finite-size charge corrections, 13 runs: 1 to 4 s each on 4 vCPUs, summing to 32 s.", "Its runs, timed or not, include those on the perfect crystal, and the semilocal search for the defect's structures."]}}